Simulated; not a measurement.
{"title": "First ligand exchange, on α-cristobalite SiO₂(101) with 4.9 single silanols per nm²: Si(OEt)₄ binds at O–H and loses OEt as EtOH", "sort": "first ligand exchange", "process": "Steps of this sort occur in a precursor's half-cycle of atomic layer deposition. These molecules and this surface are one of many combinations that were calculated for comparison, and need not be a working process.", "equation": "O–H* + Si(OEt)₄ → O–Si(OEt)₃* + EtOH", "notation": "A star marks what is bound to the surface. OEt is ethoxo.", "surface": "α-cristobalite SiO₂(101) with 4.9 single silanols per nm²", "molecules": ["Si(OEt)₄, tetraethoxysilane (TEOS)", "EtOH, ethanol"], "series": [{"series": "on several surfaces: Si(OEt)₄ binds at X–H and loses OEt as EtOH", "what_changes": "the surface", "here": "α-cristobalite SiO₂(101) with 4.9 single silanols per nm²"}, {"series": "on α-cristobalite SiO₂(101) with 4.9 single silanols per nm²: M(OEt)₄ binds at O–H and loses OEt as EtOH", "what_changes": "the central atom M", "here": "Si"}, {"series": "on α-cristobalite SiO₂(101) with 4.9 single silanols per nm²: SiL₄ binds at O–H and loses L as HL", "what_changes": "the ligand L", "here": "OEt"}, {"series": "on α-cristobalite SiO₂(101) with 4.9 single silanols per nm²: a precursor of Si binds at O–H and loses OEt as EtOH", "what_changes": "the rest of the precursor", "here": "Si(OEt)₄"}, {"series": "on α-cristobalite SiO₂(101) with 4.9 single silanols per nm²: Si(OEt)₄ binds at O–H and loses OEt as EtOH, with or without a helper, whose own adsorption counts in energies from the gas", "what_changes": "the helping molecule", "here": "none"}], "method": {"slab": "The slab was cut from the bulk crystal, with two sheets of tetrahedra. Its lowest layers are held at the bulk's places, and their cut bonds are capped with H. Its top was annealed with the learned potential PET-MAD-S 1.6, and r²SCAN+rVV10 then chose among several forms. The cell has r²SCAN+rVV10's own lattice constants. For this record DFT relaxed all but the 40 held atoms of the slab's 112 (Si₃₂H₁₆O₆₄), in a periodic cell of 12.86 by 12.86 Å at 99° (1.63 nm²) that is 27.5 Å high.", "dft": "Plane-wave PAW DFT in our DFT code, with a cutoff of 540 eV (around which the plane waves fade out), the Γ point alone, Gaussian smearing of 0.01 eV and a dipole correction. Each gas is one molecule in a box, at the same cutoff. Structures were converged on r²SCAN+rVV10's own forces, to 0.03 eV/Å unless a doubt says otherwise, by our optimiser, in which a learned potential only chooses the next point. Each energy is then a single point with a search for lower electronic states, magnetic ones included. The values in HSE06-D3(BJ), rev-vdW-DF2, RPBE and ωB97M-V are such single points on r²SCAN+rVV10's structures, and not those methods' own minima or saddles. RPBE has no dispersion term, so can put a state that dispersion binds, as it does a large adsorbed molecule, far too high.", "search": "Paths were searched with the potential PET-MAD (PET-MAD-S 1.6, learned from r²SCAN without spin), with D3(BJ) added. From 8 choices of reacting atoms it relaxed 224 poses with the bonds half made, tried to climb from 32 of them to saddles, and drove the bonds from 20 other starts, and found 47 paths, repeats included. The choices were of these sorts: at an OH bonded to one Si, with that group's own hydrogen; at an OH bonded to one Si, whose proton is passed on by an OH bonded to one Si. A second learned potential made 192 further searches for saddles and relaxed 200 poses of the adsorbed gas. The path that is given began as the second potential's proposal. 10 of the lowest paths were then tried in DFT. The record gives one that runs downhill from the gas if there is one, and otherwise the lowest, preferring those without side reactions. Each saddle has a negative curvature in DFT, and was followed down on both sides. A lower path, or another reaction altogether, may exist. Any barrier between the gas and the path's start wasn't searched for in DFT.", "zero_point_terms": "They are harmonic, from the vibrations of 11 atoms at and around the reacting bonds, with all the others held. Each is for r²SCAN+rVV10's own states, and needn't suit a method whose value is between others. None is given for a value whose free molecule isn't wholly among those atoms.", "warnings": "The optimiser's points go through the program's interface for dynamics, which can warn of a trajectory's energy whenever the search jumps to an unrelated structure. A real change of electronic state at a given structure shows against its single point, and is then listed as a doubt."}, "known_errors": ["This sort of step missed our check against measurements. Against 4 measured apparent activation energies, of silanes with silica's OH and of water with Al–CH₃, with zero-point terms added, r²SCAN+rVV10 was off by 0.27 eV on average (31% of their mean size), and too low in 2. On the same structures the error was 0.26 eV (30%) in HSE06-D3(BJ), 0.28 eV (33%) in rev-vdW-DF2, 0.48 eV (56%) in RPBE. Of 5 differences over 0.3 eV between those cases, r²SCAN+rVV10 had the right sign in 3, and was off by 0.45 eV (55%) on average. One reference was measured in supercritical CO₂, and one is our slope through two measured rates. No barrier of a metal precursor, or on a nitride, was checked. As a rough test of energies, one molecule's ligand exchanges in r²SCAN+rVV10 released this share of a whole cycle's measured heat, which includes the film's condensation: 72% for Al₂O₃.", "In 97 random steps of this kind, searched with one potential, a second search with twice the tries found a path more than 0.1 eV lower, or one with no barrier, in 16, where barriers averaged 0.9 eV. Three slower ones hadn't ended, and neither search can find a mechanism that wasn't among its routes.", "On our structures, mostly of non-metals, VASP's single points repeated 133 of r²SCAN+rVV10's barriers to 0.008 eV on average (1% of their mean size), and 159 reaction energies to 0.012 eV (1%). A finer k-mesh moved such values by under 0.01 eV on average (under 1%), and by 0.17 eV at most.", "Energies are electronic ones, extrapolated to no smearing, with no zero-point, thermal or entropy terms and no spin–orbit coupling. They hold for this slab and coverage, and the slab's size wasn't varied for this case."], "reacting_bonds": {"site_and_mechanism": "at an OH bonded to one Si, with that group's own hydrogen", "bonds_to_form": ["H109–O116", "Si113–O105"], "bonds_to_break": ["O105–H109", "Si113–O116"]}, "outcome": "One saddle was found on the path.", "values": [{"quantity": "barrier", "definition": "The energy of the saddle less that of the adsorbed complex. The path itself starts 0.20 eV above the latter, and no barrier between those two was calculated.", "eV": {"r²SCAN+rVV10": 1.29, "HSE06-D3(BJ)": 1.36, "rev-vdW-DF2": 1.25, "RPBE": 1.54, "ωB97M-V": 1.35}, "agreement": "The slab's 4 methods with dispersion span 0.11 eV, or 9% of r²SCAN+rVV10's value.", "zero_point_term_to_add_eV": {"r²SCAN+rVV10": -0.08}}, {"quantity": "saddle's energy from the gas", "definition": "The energy of the saddle less that of the reactants apart. It's negative where the saddle lies below the gas's level.", "eV": {"r²SCAN+rVV10": -0.02, "HSE06-D3(BJ)": 0.0, "rev-vdW-DF2": 0.06, "RPBE": 1.56, "ωB97M-V": 0.02}, "agreement": "The slab's 4 methods with dispersion lie on both sides of zero, and span 0.08 eV."}, {"quantity": "reverse barrier", "definition": "The energy of the saddle less that of the path's end.", "eV": {"r²SCAN+rVV10": 1.42, "HSE06-D3(BJ)": 1.52, "rev-vdW-DF2": 1.36, "RPBE": 1.64, "ωB97M-V": 1.5}, "agreement": "The slab's 4 methods with dispersion span 0.16 eV, or 11% of r²SCAN+rVV10's value.", "zero_point_term_to_add_eV": {"r²SCAN+rVV10": -0.11}}, {"quantity": "adsorption energy", "definition": "The energy of the adsorbed complex less that of the reactants apart. It's negative where the gas binds, before it reacts. Only places near the reacting sites were searched.", "eV": {"r²SCAN+rVV10": -1.31, "HSE06-D3(BJ)": -1.36, "rev-vdW-DF2": -1.2, "RPBE": 0.02, "ωB97M-V": -1.33}, "agreement": "The slab's 4 methods with dispersion agree on the sign, and span 0.16 eV, or 12% of r²SCAN+rVV10's value."}, {"quantity": "reaction energy", "definition": "The energy of the products apart less that of the reactants apart. It's negative where the step releases energy. The surface after was relaxed from this path's end, and may not be in its lowest form.", "eV": {"r²SCAN+rVV10": -0.89, "HSE06-D3(BJ)": -1.0, "rev-vdW-DF2": -0.82, "RPBE": -0.21, "ωB97M-V": -0.92}, "agreement": "The slab's 4 methods with dispersion agree on the sign, and span 0.18 eV, or 20% of r²SCAN+rVV10's value. RPBE, without dispersion, has the same sign as r²SCAN+rVV10."}, {"quantity": "reaction energy to the lowest product found", "definition": "The same equation's energy, to the lowest product of a separate search over sites and conformers, which a learned potential proposed and DFT relaxed. No path to that product was calculated. This case's series take this value. Its route or site, before it relaxed: at an OH bonded to one Si, with that group's own hydrogen. In it O98 is bonded to Si74 and Si113; Si113 is bonded to O116, O98, O140 and O132. It's the lower of the two in r²SCAN+rVV10, but in RPBE the product of the plain reaction energy lies lower.", "eV": {"r²SCAN+rVV10": -1.06, "HSE06-D3(BJ)": -1.17, "rev-vdW-DF2": -0.97, "RPBE": -0.12, "ωB97M-V": -1.08}, "agreement": "The slab's 4 methods with dispersion agree on the sign, and span 0.20 eV, or 19% of r²SCAN+rVV10's value. RPBE, without dispersion, has the same sign as r²SCAN+rVV10."}, {"quantity": "reaction energy before anything leaves", "definition": "The energy of the path's end less that of the reactants apart.", "eV": {"r²SCAN+rVV10": -1.44, "HSE06-D3(BJ)": -1.52, "rev-vdW-DF2": -1.3, "RPBE": -0.08, "ωB97M-V": -1.48}, "agreement": "The slab's 4 methods with dispersion agree on the sign, and span 0.22 eV, or 15% of r²SCAN+rVV10's value. RPBE, without dispersion, has the same sign as r²SCAN+rVV10."}, {"quantity": "desorption energy of what leaves", "definition": "The energy of the products apart less that of the path's end. It includes the surface's relaxation afterwards, and no barrier to it was searched for.", "eV": {"r²SCAN+rVV10": 0.55, "HSE06-D3(BJ)": 0.51, "rev-vdW-DF2": 0.49, "RPBE": -0.13, "ωB97M-V": 0.56}, "agreement": "The slab's 4 methods with dispersion agree on the sign, and span 0.07 eV, or 13% of r²SCAN+rVV10's value. RPBE, without dispersion, has the opposite sign to r²SCAN+rVV10."}], "rate_constants": {"about": "log₁₀ of rates in s⁻¹ over one saddle at one site, by harmonic transition-state theory. Each takes its method's energies, and r²SCAN+rVV10's quantum vibrations of the atoms that the zero-point terms cover, with those under 50 cm⁻¹ raised to that. The spread is that of the methods with dispersion. It isn't the whole error, since tunnelling, other paths, anharmonic motion and the other atoms' entropy are left out. None is given where a barrier is too low for the theory, or from a molecule that the method binds by under 3kT. They haven't been checked against measurements, and aren't rates of growth or etching.", "tables": [{"of": "From the adsorbed complex over the saddle. The molecule can desorb instead, so this doesn't rank gases by how readily they react.", "rates": [{"celsius": 100, "log10_per_second": {"r²SCAN+rVV10": -3.9, "HSE06-D3(BJ)": -4.8, "rev-vdW-DF2": -3.4, "RPBE": null, "ωB97M-V": -4.8}, "spread_in_decades": 1.4}, {"celsius": 200, "log10_per_second": {"r²SCAN+rVV10": -0.4, "HSE06-D3(BJ)": -1.2, "rev-vdW-DF2": -0.1, "RPBE": null, "ωB97M-V": -1.1}, "spread_in_decades": 1.1}, {"celsius": 300, "log10_per_second": {"r²SCAN+rVV10": 1.8, "HSE06-D3(BJ)": 1.2, "rev-vdW-DF2": 2.1, "RPBE": null, "ωB97M-V": 1.2}, "spread_in_decades": 0.9}, {"celsius": 400, "log10_per_second": {"r²SCAN+rVV10": 3.4, "HSE06-D3(BJ)": 2.8, "rev-vdW-DF2": 3.6, "RPBE": null, "ωB97M-V": 2.9}, "spread_in_decades": 0.8}]}, {"of": "Backwards from the path's end over the saddle. The molecule can desorb instead, so this doesn't rank gases by how readily they react.", "rates": [{"celsius": 100, "log10_per_second": {"r²SCAN+rVV10": -5.3, "HSE06-D3(BJ)": -6.6, "rev-vdW-DF2": -4.5, "RPBE": null, "ωB97M-V": -6.4}, "spread_in_decades": 2.1}, {"celsius": 200, "log10_per_second": {"r²SCAN+rVV10": -1.5, "HSE06-D3(BJ)": -2.6, "rev-vdW-DF2": -0.9, "RPBE": null, "ωB97M-V": -2.4}, "spread_in_decades": 1.7}, {"celsius": 300, "log10_per_second": {"r²SCAN+rVV10": 0.9, "HSE06-D3(BJ)": 0.0, "rev-vdW-DF2": 1.5, "RPBE": null, "ωB97M-V": 0.2}, "spread_in_decades": 1.5}, {"celsius": 400, "log10_per_second": {"r²SCAN+rVV10": 2.7, "HSE06-D3(BJ)": 1.9, "rev-vdW-DF2": 3.1, "RPBE": null, "ωB97M-V": 2.0}, "spread_in_decades": 1.2}]}]}, "states": {"about": "All of these are r²SCAN+rVV10's, unless a key names another method. An atom's number is its place in the cell, and a bonded neighbour is any atom within about 1.3 times the sum of the covalent radii, which at a saddle can be a mere contact. Energies count from the surface before the step, with any arriving gas far away. An imaginary wavenumber is from DFT's curvature along a direction that the optimiser's model gave, so its size is a lower limit. Stiff vibrations are the harmonic ones above 1300 cm⁻¹, of the atoms around the reacting bonds alone. A slab's gap and edges are those of the whole thin slab at its k-points, surface states and underside included, so they aren't the material's own. Where a molecule has no bound empty level, its LUMO is a state of its box. The dipole is the whole cell's, and is positive where its positive end is on top.", "in_order": [{"state": "the surface before the step", "is": "a minimum", "lengths_Å": {"O105–H109": 0.96}, "stiff_vibrations_per_cm": [3799], "bonded_neighbours_Å": {"O105": "H109 0.96, Si81 1.63", "H109": "O105 0.96"}, "bader_charges_e": {"O105": -1.45, "H109": 0.62}, "gap_eV": {"r²SCAN+rVV10": 6.72, "HSE06-D3(BJ)": 7.77}, "band_edges_from_the_vacuum_eV": {"r²SCAN+rVV10": {"highest_filled": -8.31, "lowest_empty": -1.59}, "HSE06-D3(BJ)": {"highest_filled": -9.17, "lowest_empty": -1.4}}, "dipole_e_Å": -0.08}, {"state": "the arriving gas", "is": "a molecule of SiC₈H₂₀O₄", "lengths_Å": {"Si113–O116": 1.63}, "stiff_vibrations_per_cm": [1397, 1511, 3018, 3058], "bonded_neighbours_Å": {"Si113": "O140 1.63, O132 1.63, O116 1.63, O124 1.63", "O116": "C115 1.43, Si113 1.63"}, "bader_charges_e": {"Si113": 3.32, "O116": -1.42}, "homo_lumo_gap_eV": {"r²SCAN+rVV10": 6.56, "HSE06-D3(BJ)": 7.1}}, {"state": "the adsorbed complex", "is": "a minimum off the path, the lowest that was found with the gas whole, which may lie at another site", "energy_eV": -1.31, "lengths_Å": {"Si113–O116": 1.63, "O116–H101": 1.74, "O124–H102": 1.77}, "stiff_vibrations_per_cm": [1301, 1404, 1504, 3028, 3098, 3749], "bonded_neighbours_Å": {"H101": "O97 0.98", "H102": "O98 0.98", "Si113": "O132 1.62, O140 1.62, O124 1.63, O116 1.63", "O116": "C115 1.45, Si113 1.63", "O124": "C123 1.45, Si113 1.63"}, "bader_charges_e": {"H101": 0.65, "H102": 0.64, "Si113": 3.32, "O116": -1.42, "O124": -1.43, "sum over the atoms from the gas": 0.07}, "gap_eV": {"r²SCAN+rVV10": 6.21, "HSE06-D3(BJ)": 7.17}, "dipole_e_Å": 0.69}, {"state": "the path's start", "is": "a minimum", "energy_eV": -1.11, "lengths_Å": {"H109–O116": 1.83, "Si113–O105": 3.23, "O105–H109": 0.97, "Si113–O116": 1.65}}, {"state": "the saddle", "is": "a saddle", "energy_eV": -0.02, "lengths_Å": {"H109–O116": 1.12, "Si113–O105": 2.06, "O105–H109": 1.3, "Si113–O116": 1.79}, "angles_deg": {"O105–H109–O116": 130, "Si113–O116–H109": 87, "H109–O105–Si113": 72, "O116–Si113–O105": 69}, "imaginary_wavenumber_per_cm": 693, "stiff_vibrations_per_cm": [1314, 1412, 1493, 2039, 3074, 3137], "bonded_neighbours_Å": {"O105": "Si81 1.61, Si113 2.06", "H109": "O116 1.12", "Si113": "O132 1.62, O124 1.65, O140 1.65, O116 1.79, O105 2.06", "O116": "H109 1.12, C115 1.47, Si113 1.79"}, "bader_charges_e": {"O105": -1.57, "H109": 0.65, "Si113": 3.31, "O116": -1.33}, "gap_eV": {"r²SCAN+rVV10": 5.46, "HSE06-D3(BJ)": 6.48}, "dipole_e_Å": 0.31}, {"state": "the path's end", "is": "a minimum", "energy_eV": -1.44, "lengths_Å": {"H109–O116": 0.97, "Si113–O105": 1.63, "O105–H109": 3.28, "Si113–O116": 4.06}, "stiff_vibrations_per_cm": [1371, 1442, 1506, 2991, 3058, 3647], "bonded_neighbours_Å": {"O105": "Si81 1.61, Si113 1.63", "H109": "O116 0.97", "Si113": "O124 1.61, O132 1.62, O105 1.63, O140 1.64", "O116": "H109 0.97, C115 1.43"}, "bader_charges_e": {"O105": -1.68, "H109": 0.61, "Si113": 3.33, "O116": -1.16}, "gap_eV": {"r²SCAN+rVV10": 5.42, "HSE06-D3(BJ)": 6.48}, "dipole_e_Å": 0.38}, {"state": "the surface after the step", "is": "a minimum", "lengths_Å": {"Si113–O105": 1.62}, "bonded_neighbours_Å": {"O105": "Si81 1.62, Si113 1.62", "Si113": "O132 1.62, O105 1.62, O124 1.63, O140 1.63"}, "bader_charges_e": {"O105": -1.68, "Si113": 3.33}, "gap_eV": {"r²SCAN+rVV10": 6.19, "HSE06-D3(BJ)": 7.19}, "band_edges_from_the_vacuum_eV": {"r²SCAN+rVV10": {"highest_filled": -7.18, "lowest_empty": -0.99}, "HSE06-D3(BJ)": {"highest_filled": -8.04, "lowest_empty": -0.84}}, "dipole_e_Å": 0.45}, {"state": "the leaving gas", "is": "a molecule of C₂H₆O", "lengths_Å": {"H109–O116": 0.96}, "stiff_vibrations_per_cm": [1435, 1519, 2970, 2996, 3827], "bonded_neighbours_Å": {"H109": "O116 0.96", "O116": "H109 0.96, C115 1.43"}, "bader_charges_e": {"H109": 0.56, "O116": -1.11}, "homo_lumo_gap_eV": {"r²SCAN+rVV10": 6.35, "HSE06-D3(BJ)": 6.97}}]}, "structures": {"about": "Positions in Å of the reacting groups and the atoms that hold them, with the vacuum along +z. The slab is periodic in its plane, so two bonded atoms may be printed a cell apart. The minima and saddles are r²SCAN+rVV10's.", "the path's start": "Si81 5.10 12.29 12.77; O105 5.07 11.62 14.24; H109 4.28 11.14 14.55; Si113 3.06 12.25 16.68; C114 1.37 9.07 16.24; C115 2.79 9.56 16.35; O116 2.93 10.89 15.75; H117 1.07 8.96 15.20; H118 0.69 9.76 16.73; H119 1.29 8.09 16.72; H120 3.48 8.91 15.81; H121 3.11 9.62 17.39; C122 0.24 14.09 17.86; C123 1.39 13.33 18.48; O124 1.77 12.23 17.64; H125 -0.09 14.88 18.53; H126 0.54 14.54 16.91; H127 -0.60 13.42 17.67; H128 2.25 13.99 18.65; H129 1.10 12.91 19.45; C130 6.09 10.53 17.31; C131 5.78 12.01 17.31; O132 4.39 12.26 17.59; H133 5.78 10.06 18.24; H134 5.59 10.03 16.48; H135 7.16 10.38 17.18; H136 6.34 12.52 18.10; H137 6.05 12.44 16.35; C138 3.73 15.75 16.22; C139 4.01 14.50 15.42; O140 2.98 13.51 15.65; H141 3.78 15.55 17.30; H142 4.47 16.52 15.97; H143 2.74 16.15 15.98; H144 4.00 14.72 14.36; H145 4.98 14.08 15.67", "the saddle": "Si81 5.07 12.30 12.82; O105 4.87 11.71 14.30; H109 4.18 10.65 14.61; Si113 3.83 12.12 16.02; C114 1.80 8.85 16.19; C115 3.23 9.31 16.22; O116 3.38 10.51 15.37; H117 1.50 8.56 15.18; H118 1.14 9.62 16.56; H119 1.70 7.97 16.83; H120 3.92 8.58 15.80; H121 3.55 9.60 17.22; C122 0.98 13.55 17.86; C123 2.34 12.94 18.11; O124 2.62 11.94 17.13; H125 0.72 14.26 18.65; H126 0.96 14.08 16.90; H127 0.21 12.78 17.84; H128 3.11 13.72 18.11; H129 2.36 12.45 19.09; C130 6.99 10.55 16.48; C131 6.56 12.00 16.58; O132 5.18 12.10 16.92; H133 6.78 10.02 17.40; H134 6.47 10.06 15.65; H135 8.06 10.48 16.27; H136 7.10 12.50 17.38; H137 6.77 12.52 15.64; C138 4.08 15.86 15.92; C139 4.37 14.62 15.10; O140 3.40 13.60 15.42; H141 4.20 15.67 16.99; H142 4.78 16.65 15.63; H143 3.07 16.22 15.74; H144 4.29 14.84 14.04; H145 5.37 14.25 15.30", "the path's end": "Si81 5.04 12.36 12.78; O105 4.79 11.75 14.25; H109 3.47 8.77 14.61; Si113 4.35 12.43 15.67; C114 2.62 6.74 16.11; C115 2.48 8.24 16.21; O116 2.55 8.86 14.93; H117 3.58 6.47 15.69; H118 1.83 6.33 15.47; H119 2.54 6.28 17.10; H120 3.24 8.67 16.87; H121 1.50 8.52 16.62; C122 1.05 12.02 17.14; C123 2.50 11.79 17.50; O124 3.25 11.45 16.33; H125 0.47 12.24 18.04; H126 0.95 12.84 16.44; H127 0.63 11.13 16.67; H128 2.92 12.68 17.98; H129 2.60 10.96 18.21; C130 6.60 10.37 16.78; C131 6.86 11.82 16.42; O132 5.69 12.63 16.56; H133 6.25 10.29 17.81; H134 5.85 9.94 16.13; H135 7.52 9.79 16.68; H136 7.61 12.26 17.08; H137 7.23 11.90 15.39; C138 3.83 16.26 16.00; C139 4.44 15.10 15.26; O140 3.66 13.90 15.49; H141 3.84 16.08 17.08; H142 4.40 17.16 15.80; H143 2.80 16.42 15.69; H144 4.46 15.29 14.19; H145 5.47 14.92 15.60"}, "run_times": ["search for the step's paths with the learned potential PET-MAD and D3(BJ) (145 atoms): 7,560 s on 16 vCPUs (AMD EPYC).", "first guesses at the step's saddles with the learned potential PET-MAD and D3(BJ) (145 atoms): 805 s on 16 vCPUs (AMD EPYC).", "searches for saddles and their ends with a learned potential, and not DFT, 3 runs (145 atoms): 39 to 292 s each on one shared H100.", "turning groups about their bonds, with no energies: 2 s on 4 vCPUs (AMD EPYC).", "relaxations with a learned potential, and not DFT, 2 runs (136 to 145 atoms): 52 to 67 s each on one shared H100.", "checks of the proposed structures with the learned potential PET-MAD and D3(BJ), 2 runs (145 atoms): 48 to 325 s each on 8 vCPUs (AMD EPYC, Intel Xeon).", "r²SCAN+rVV10 relaxation in our DFT code, with the learned potential PET-MAD choosing the steps, 10 runs (112 to 145 atoms): 40 to 146 s each on 16 vCPUs (AMD EPYC).", "r²SCAN+rVV10 single point in our DFT code, with a search for lower electronic states, 13 runs (112 to 145 atoms): 43 to 153 s each on 16 vCPUs (AMD EPYC, Intel Xeon).", "r²SCAN+rVV10 relaxation of a molecule in our DFT code, with the learned potential PET-MAD choosing the steps (33 atoms): 28 s on 16 vCPUs (AMD EPYC).", "r²SCAN+rVV10 single point of a molecule in our DFT code, with a search for lower electronic states (33 atoms): 28 s on 16 vCPUs (AMD EPYC).", "r²SCAN+rVV10 search for saddles and their ends in our DFT code, with the learned potential PET-MAD choosing the steps (145 atoms): 1,531 s on 16 vCPUs (AMD EPYC).", "search for the lowest product with the learned potential PET-MAD and D3(BJ) (145 atoms): 712 s on 16 vCPUs (AMD EPYC).", "r²SCAN+rVV10 relaxation of a molecule in our DFT code, with the learned potential PET-MAD choosing the steps, 2 runs (9 atoms): 28 to 38 s each on 8 vCPUs (AMD EPYC).", "r²SCAN+rVV10 single point of a molecule in our DFT code, with a search for lower electronic states, 2 runs (9 atoms): 26 to 38 s each on 8 vCPUs (AMD EPYC).", "rev-vdW-DF2 single point in our DFT code, with a search for lower electronic states, 2 runs (112 to 136 atoms): 34 to 51 s each on 16 vCPUs (AMD EPYC).", "RPBE single point in our DFT code, with a search for lower electronic states, 2 runs (112 to 136 atoms): 29 to 41 s each on 16 vCPUs (AMD EPYC).", "HSE06-D3(BJ) single point in our DFT code, with a search for lower electronic states, 2 runs (112 to 136 atoms): 13 to 18 s each on one H200.", "ωB97M-V single point in our DFT code, with a search for lower electronic states, 2 runs (112 to 136 atoms): 26 to 29 s each on one H200.", "rev-vdW-DF2 single point of a molecule in our DFT code, with a search for lower electronic states (33 atoms): 34 s on 16 vCPUs (AMD EPYC).", "RPBE single point of a molecule in our DFT code, with a search for lower electronic states (33 atoms): 18 s on 16 vCPUs (AMD EPYC).", "HSE06-D3(BJ) single point of a molecule in our DFT code, with a search for lower electronic states (33 atoms): 10 s on one H200.", "ωB97M-V single point of a molecule in our DFT code, with a search for lower electronic states (33 atoms): 16 s on one H200.", "rev-vdW-DF2 single point of a molecule in our DFT code, with a search for lower electronic states (9 atoms): 22 s on 8 vCPUs (AMD EPYC).", "RPBE single point of a molecule in our DFT code, with a search for lower electronic states (9 atoms): 14 s on 8 vCPUs (AMD EPYC).", "HSE06-D3(BJ) single point of a molecule in our DFT code, with a search for lower electronic states (9 atoms): 24 s on 8 vCPUs (AMD EPYC).", "ωB97M-V single point of a molecule in our DFT code, with a search for lower electronic states (9 atoms): 95 s on 8 vCPUs (AMD EPYC).", "rev-vdW-DF2 single points on 4 structures in our DFT code, with a search for lower electronic states (145 atoms): 232 s on 16 vCPUs (AMD EPYC).", "RPBE single points on 4 structures in our DFT code, with a search for lower electronic states (145 atoms): 154 s on 16 vCPUs (AMD EPYC).", "HSE06-D3(BJ) single points on 4 structures in our DFT code, with a search for lower electronic states (145 atoms): 55 s on one H200.", "ωB97M-V single points on 4 structures in our DFT code, with a search for lower electronic states (145 atoms): 97 s on one H200.", "r²SCAN+rVV10 force constants by finite differences in our DFT code, 6 runs (33 to 145 atoms): 117 to 737 s each on 16 vCPUs (AMD EPYC).", "r²SCAN+rVV10 force constants by finite differences in our DFT code (9 atoms): 104 s on 8 vCPUs (AMD EPYC)."]}